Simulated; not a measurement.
{"formula": "RuAs3O9", "space_group": "P-1", "property": "relaxed structure and formation energy", "method": {"name": "r²SCAN", "program": "dft", "known_error": "On oxides and halides in our tests, it missed measured formation enthalpies by 0.07 eV per atom and volumes by 1% on average. Its competing phases and elements may have used any of our builds. Put on one zero, their energies agreed within 0.13 meV per atom in nine of ten, but about one magnetic run in fifty ended in another state."}, "notes": ["A learned potential took the relaxation's first steps, and DFT finished it. No distortion of lower symmetry was looked for, except any that an order of spins or orbitals brings, so the crystal may be unstable against one.", "The hull is built from a list of measured and predicted phases of these elements, in the same method. Most of those were relaxed by a learned potential and then loosely by DFT, which in a few left the potential's cell as it was.", "In our tests the cohesive energies of 22 transition metals missed by 0.4 eV per atom on average, and a compound carries its elements' errors in proportion.", "A label such as Ru1 counts that element's sites, in the structure's order.", "The formation energy is relative to hcp Ru, black As (not its usual form) and O₂ molecules.", "Our list of phases has no other structure of this formula, so none was compared.", "The calculation leaves out spin–orbit coupling, which is strong on Ru, and can change or remove the moments, and with them the order and any gap.", "r²SCAN can choose the wrong magnetic order, or give one to a crystal that really has none."], "caution": "Some of these results are doubtful; see the notes after them.", "structure": {"cell": {"a": 5.264, "b": 7.535, "c": 10.504, "alpha": 97.38, "beta": 92.92, "gamma": 92.53}, "sites": [["Ru", "1a", 0, 0, 0], ["Ru", "1g", 0, 0.5, 0.5], ["As", "2i", 0.2295, 0.3102, 0.2285], ["As", "2i", 0.4657, 0.039, 0.8212], ["As", "2i", 0.4931, 0.3403, 0.6361], ["O", "2i", 0.0727, 0.2544, 0.0871], ["O", "2i", 0.0679, 0.3006, 0.3595], ["O", "2i", 0.1569, 0.0669, 0.841], ["O", "2i", 0.1786, 0.3648, 0.6281], ["O", "2i", 0.3286, 0.8834, 0.058], ["O", "2i", 0.3384, 0.6486, 0.4917], ["O", "2i", 0.3695, 0.5238, 0.2259], ["O", "2i", 0.4603, 0.8702, 0.3185], ["O", "2i", 0.5005, 0.1851, 0.2379]], "relaxed_in": "r²SCAN", "before_relaxation": {"source": "a guess, made by putting other elements into another crystal's structure, and relaxing or resizing it with learned potentials", "space_group": "P-1", "cell": {"a": 5.287, "b": 7.544, "c": 10.607, "alpha": 96.79, "beta": 92.6, "gamma": 92.26}, "sites": [["Ru", "1a", 0, 0, 0], ["Ru", "1g", 0, 0.5, 0.5], ["As", "2i", 0.2257, 0.299, 0.2343], ["As", "2i", 0.4704, 0.048, 0.8262], ["As", "2i", 0.4942, 0.3518, 0.639], ["O", "2i", 0.0649, 0.2473, 0.0956], ["O", "2i", 0.0842, 0.2919, 0.3713], ["O", "2i", 0.1638, 0.079, 0.8491], ["O", "2i", 0.1804, 0.3771, 0.6332], ["O", "2i", 0.3244, 0.8825, 0.0527], ["O", "2i", 0.3357, 0.6417, 0.4891], ["O", "2i", 0.3654, 0.5113, 0.2278], ["O", "2i", 0.454, 0.8553, 0.3105], ["O", "2i", 0.4978, 0.173, 0.2379]]}}, "values": {"formation_energy_eV_per_atom": -1.145, "energy_above_hull_meV_per_atom": 67, "cohesive_energy_eV_per_atom": 4.26, "band_gap_eV": 0.84, "gap_is_direct": false, "least_direct_gap_eV": 0.96, "density_g_per_cm3": 3.79, "volume_Å3_per_atom": 15.85, "magnetic_order": "ferrimagnetic", "kind_of_order_is_decided_in_this_method": true, "net_moment_μB_per_formula_unit": 0.0, "dimensions_of_bonding": 3, "is_polar": false, "nearest_neighbours_Å": {"As–O": 1.65, "Ru–O": 2.01}, "neighbours": {"Ru1 and Ru2": "6 O at 2.01 to 2.07 Å [RuO₆ octahedron, angles 80 to 100°]", "As1, As2 and As3": "4 O at 1.65 to 1.77 Å [AsO₄ tetrahedron, angles 97 to 121°]", "O1, O2, O3, O4, O5 and O6": "1 As at 1.65 to 1.67 Å and 1 Ru at 2.01 to 2.07 Å (As–O–Ru 120 to 129°)", "O7, O8 and O9": "2 As at 1.74 to 1.77 Å (124 to 131° apart)"}, "lowest_mixture_of_other_formulas": [{"formula": "As2O5", "space_group": "P2_12_12_1", "share_of_atoms": 0.538, "formation_energy_eV_per_atom": -1.209, "structure_is_from": "the Materials Project"}, {"formula": "AsO2", "space_group": "Pnma", "share_of_atoms": 0.231, "formation_energy_eV_per_atom": -1.238, "structure_is_from": "the Materials Project"}, {"formula": "RuO2", "space_group": "P4_2/mnm", "share_of_atoms": 0.231, "formation_energy_eV_per_atom": -1.193, "structure_is_from": "the Materials Project"}], "energy_above_that_mixture_meV_per_atom": 67}, "notes_on_the_results": {"notes": ["Through its 6 O, each Ru shares corners with 6 As. Through its 4 O, each As shares corners with 2 Ru and 2 As (As–O–As 124 to 131°).", "Its opposed Ru moments are equal, as in an antiferromagnet, and it counts as ferrimagnetic only because no symmetry relates their sites.", "The band gap is indirect, from the zone-boundary point k = (0.5, −0.5, 0.5) to Γ. Both edges of the gap belong to the spin of the positive moments. The least direct gap within one spin lies at the zone-boundary point k = (0.5, −0.5, 0.5). Here k is in the reciprocal axes of the conventional cell.", "Without a U, the gap in r²SCAN of a compound with moments on an open d shell can be several times too narrow."]}, "run_times": {"relaxation_and_ground_state": ["The learned potential PET-MAD, first guess at the structure, which DFT may not use (26 atoms): 21 s on 4 vCPUs (AMD EPYC).", "r²SCAN single point, 19 runs: from 7 s (26 atoms, 32 k-points, light settings) to 43 s (52 atoms, 54 k-points, spin-polarised) on 16 vCPUs (AMD EPYC), summing to 6.6 min.", "r²SCAN relaxation (26 atoms, 48 k-points, spin-polarised, 7 steps): 39 s on 16 vCPUs (AMD EPYC).", "r²SCAN single point with band energies, 2 runs (26 atoms, 108 k-points, spin-polarised): 55 s (bands at 53 k-points) and 74 s (bands at 174 k-points) on 16 vCPUs (AMD EPYC).", "Together these used 2.5 vCPU-hours."]}}